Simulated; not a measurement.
{"formula": "RhSiTe", "space_group": "P2_1/c", "property": "Seebeck coefficient against doping and temperature", "of": {"carriers": "electrons"}, "method": {"name": "Boltzmann equation at a constant relaxation time, on r²SCAN's bands with spin–orbit coupling", "program": "The DFT code and BoltzTraP2 26.3.1", "known_error": "In our tests on 18 doped crystals with gaps under 1 eV in r²SCAN, it missed 76 measured coefficients by 24 μV/K in the median, and nine in ten by under 100."}, "notes": ["Each mass is that of one parabolic band with as many electrons and the same conductivity or Seebeck coefficient. Those are of the electrons alone, and count the undoped crystal's own among them.", "The values without an axis are for grains of all orientations side by side. In so low a symmetry the axes are the conductivity's principal ones, which are found anew at each doping and temperature.", "While one sign of carrier conducts, the coefficient depends on how the relaxation time changes with energy, and not on its length. The second set of values has scattering in proportion to the density of states, which in doped crystals missed measurements by more, nearly always falling short, and sometimes had the wrong sign.", "Doping only moves the Fermi level in the static crystal's bands, which is crude at 10²¹ per cm³. Phonon drag and polarons are left out, and whether the crystal can be so doped or so heated isn't calculated."], "caution": "Some of these results are doubtful; see the notes after them.", "structure": {"cell": {"a": 6.38, "b": 6.286, "c": 6.354, "beta": 114.82}, "sites": [["Rh", "4e", 0.2111, 0.0149, 0.2091], ["Si", "4e", 0.142, 0.1475, 0.8341], ["Te", "4e", 0.3395, 0.6193, 0.147]], "relaxed_in": "r²SCAN", "starting_structure": "a calculated one from the Alexandria database"}, "values": {"net_doping_per_cm3": [1e+18, 1e+19, 1e+20, 1e+21], "seebeck_coefficient_microvolt_per_K": {"300 K": [-418, -232, -120, -77], "600 K": [-543, -403, -242, -132], "900 K": [23, -353, -322, -168]}, "seebeck_coefficient_with_scattering_by_density_of_states_microvolt_per_K": {"300 K": [-346, -157, -29, 14], "600 K": [-442, -261, -92, -6], "900 K": [-163, -292, -164, -39]}, "seebeck_coefficient_by_axis_microvolt_per_K": {"best conducting": {"300 K": [-404, -218, -98, -67], "600 K": [-514, -370, null, -122], "900 K": [132, -294, -324, -182]}, "second": {"300 K": [-421, -236, -141, -82], "600 K": [-558, -426, null, -145], "900 K": [35, -351, -339, -158]}, "third": {"300 K": [-438, -252, -125, -87], "600 K": [-562, -421, -257, -131], "900 K": [-180, -423, -302, -160]}}, "conductivity_over_relaxation_time_1e18_per_ohm_m_s": {"300 K": [0.059, 0.58, 5.2, 38], "600 K": [0.052, 0.48, 4.5, 34], "900 K": [0.31, 0.47, 3.6, 29]}, "conductivity_over_relaxation_time_by_axis_1e18_per_ohm_m_s": {"best conducting": {"300 K": [0.083, 0.79, 6.1, 45], "600 K": [0.059, 0.54, 4.6, 37], "900 K": [0.38, 0.5, 3.7, 32]}, "second": {"300 K": [0.05, 0.49, 5.0, 41], "600 K": [0.05, 0.47, 4.6, 36], "900 K": [0.33, 0.49, 3.6, 31]}, "third": {"300 K": [0.046, 0.47, 4.5, 29], "600 K": [0.047, 0.44, 4.1, 28], "900 K": [0.23, 0.43, 3.4, 25]}}, "undoped_seebeck_coefficient_microvolt_per_K": {"300 K": 204, "600 K": 121, "900 K": 93}, "undoped_seebeck_coefficient_with_scattering_by_density_of_states_microvolt_per_K": {"300 K": -660, "600 K": -284, "900 K": -120}, "undoped_seebeck_coefficient_by_axis_microvolt_per_K": {"best conducting": {"300 K": 366, "600 K": 254, "900 K": 197}, "second": {"300 K": 406, "600 K": 163, "900 K": 105}, "third": {"300 K": -398, "600 K": -204, "900 K": -113}}, "undoped_conductivity_over_relaxation_time_1e18_per_ohm_m_s": {"300 K": 1.2e-05, "600 K": 0.019, "900 K": 0.32}, "undoped_conductivity_over_relaxation_time_by_axis_1e18_per_ohm_m_s": {"best conducting": {"300 K": 1.6e-05, "600 K": 0.024, "900 K": 0.4}, "second": {"300 K": 1.1e-05, "600 K": 0.019, "900 K": 0.33}, "third": {"300 K": 8e-06, "600 K": 0.012, "900 K": 0.22}}, "undoped_carriers_of_each_sign_per_cm3": {"300 K": 88000000000000.0, "600 K": 1.7e+17, "900 K": 3.6e+18}, "fermi_level_above_the_conduction_band_bottom_eV": {"300 K": [-0.06, 0.01, 0.12, 0.27], "600 K": [-0.19, -0.07, 0.07, 0.24], "900 K": [-0.27, -0.19, -0.02, 0.2]}, "conductivity_mass_in_electron_masses": {"300 K": [0.47, 0.48, 0.54, 0.74], "600 K": [0.58, 0.58, 0.63, 0.83], "900 K": [0.75, 0.76, 0.79, 0.96]}, "seebeck_mass_in_electron_masses": {"300 K": [0.55, 0.58, 0.97, 2.7], "600 K": [1.1, 1.2, 1.5, 2.6], "900 K": [1.8, 1.8, 1.9, 2.4]}, "highest_power_factor_over_relaxation_time_1e10_W_per_m_K2_s": {"300 K": 23, "600 K": 59, "900 K": 82}, "doping_at_that_power_factor_per_cm3": {"300 K": 1e+21, "600 K": 1e+21, "900 K": 1e+21}, "seebeck_coefficient_at_that_power_factor_microvolt_per_K": {"300 K": -77, "600 K": -132, "900 K": -168}, "with_a_coefficient_of_at_least_100_microvolt_per_K": {"highest_power_factor_over_relaxation_time_1e10_W_per_m_K2_s": {"300 K": 16}, "doping_at_that_power_factor_per_cm3": {"300 K": 3e+20}, "seebeck_coefficient_at_that_power_factor_microvolt_per_K": {"300 K": -100}}, "gap_of_these_bands_eV": 0.63}, "ground_state": {"method": "r²SCAN", "program": "dft", "energy_above_hull_meV_per_atom": 18, "magnetic_order": "none"}, "notes_on_the_results": {"notes": ["The undoped crystal's own electrons and holes change the coefficient by 10 μV/K or more up to 10¹⁸ per cm³ at 600 K and up to 10¹⁹ at 900 K, and the second set's often at heavier doping and lower temperature too. Those values, of which some even have their sign reversed, hang on the gap, and on giving electrons and holes the same relaxation time. r²SCAN usually makes a gap too narrow. HSE06 gives these bands a gap of 0.95 eV.", "The bands have a gap of 0.63 eV, against a gap of 0.67 eV without spin–orbit coupling.", "Within 0.3 eV of their bottom, the conduction bands have minima at the zone-boundary point k = (0.5, 0.5, −0.5) (one valley), at the zone-boundary point k = (0.5, 0.5, −0.5) (one valley, 0.09 eV higher), at a point near k = (0.07, 0.4, −0.4) (4 valleys, 0.18 eV higher), at Γ (one valley, 0.25 eV higher) and further off at other points. Here k is in the reciprocal axes of the conventional cell. Valleys with a barrier of under 15 meV between them count as one. Where two bands cross, the interpolation can make the crossing look like a valley.", "The sums count the calculated bands' states within 1.2 eV of the band edges, with BoltzTraP2's limit on the Fermi function's argument (fd._FD_XMAX) set to 60. For the second set, our script finds the mean squared velocity at each energy in bins of 0.005 meV, on up to eight randomly shifted k-meshes.", "BoltzTraP2 interpolated the bands from 596 k-points that symmetry leaves distinct, and misses further points near the edges by about 5 meV. As a check, the sums were repeated with those further points in the interpolation, with other random shifts. That changes the given tables of Seebeck coefficients and conductivities by 3% or less, with a coefficient's size taken as at least 86 μV/K and at most 500. Any that it changes by over 10%, or doesn't give, is null, as is an axis's coefficient wherever its conductivity is. So is any mass or power factor that rests on one, or itself changes by over 10%, or whose best doping isn't settled.", "The undoped values hang on the gap, and the coefficient above all on the assumption that electrons and holes have the same relaxation time. At 300, 600 and 900 K the two sets disagree even in its sign, so the bands alone don't settle it. At 300 K they hold only for a perfect crystal, since a real one's defects can outnumber so few carriers.", "The highest power factor is sought among the dopings of 10¹⁷ to 10²¹ per cm³ that give the coefficient the carriers' own sign, and leave the Fermi level within 0.5 eV of the gap. At 300, 600 and 900 K it is still rising at one of those limits. At 300 K its coefficient is under 100 μV/K in size, so the carriers' own conduction of heat would leave a poor thermoelectric.", "The remaining notes are on the crystal's structure and ground state.", "Another structure of this formula, one built by analogy in space group Pbca, lies 8 meV per atom below the crystal.", "Without spin–orbit coupling, a narrow gap in r²SCAN of a compound of Sb, Te, Hg or Tl can be too wide as well as too narrow."]}, "run_times": {"this_property": ["r²SCAN+SOC single point with band energies, 6 runs (12 atoms, 96 k-points): from 11 s (bands at 18 k-points) to 1.8 min (bands at 130 k-points) on 16 vCPUs, summing to 5.6 min.", "BoltzTraP2, band interpolation and Boltzmann transport, 2 runs (12 atoms, 10 bands): 46 s (596 irreducible k-points) and 47 s (636 irreducible k-points) on 4 vCPUs (Intel Xeon).", "BoltzTraP2, band interpolation and search for valleys (12 atoms, 10 bands, 596 irreducible k-points): 22 s on 4 vCPUs (Intel Xeon).", "Together these used 97 vCPU-minutes."]}}